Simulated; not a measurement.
{"formula": "CsCO2N5", "space_group": "C2/c", "property": "band gap under pressure", "method": {"name": "r²SCAN, from cells of slightly less and more volume with the shape and atoms relaxed, at 0 K", "program": "dft", "known_error": "In our tests of r²SCAN on nine mostly stiff crystals without moments, the gap's dE/d ln V was on average 1.0 eV from the measured one and its dE/dP 7 meV per GPa, though a soft crystal's error per GPa can be many times that."}, "notes": ["The remaining notes are on the crystal's structure and ground state.", "The gap in r²SCAN is typically 20 to 30% too narrow, by our tests."], "caution": "Some of these results are doubtful; see the notes after them.", "structure": {"cell": {"a": 16.128, "b": 4.892, "c": 14.894, "beta": 105.41}, "sites": [["Cs", "8f", 0.1164, 0.0553, 0.3916], ["C", "8f", 0.1352, 0.3239, 0.1341], ["O", "8f", 0.1946, 0.0403, 0.7231], ["O", "8f", 0.245, 0.072, 0.107], ["N", "8f", 0.0355, 0.4104, 0.6388], ["N", "8f", 0.0691, 0.3326, 0.57], ["N", "8f", 0.0767, 0.3715, 0.1807], ["N", "8f", 0.1326, 0.501, 0.0655], ["N", "8f", 0.1953, 0.1044, 0.1564]], "relaxed_in": "r²SCAN", "starting_structure": "a measured one from the Crystallography Open Database"}, "values": {"gap_slope_with_pressure_meV_per_GPa": -53.5, "gap_slope_with_log_volume_eV": 0.81, "least_direct_gap_slope_with_log_volume_eV": 0.74, "hydrostatic_bulk_modulus_GPa": 15.1}, "ground_state": {"method": "r²SCAN", "program": "dft", "energy_above_hull_meV_per_atom": 614, "band_gap_eV": 3.16, "magnetic_order": "none"}, "notes_on_the_results": {"notes": ["With 2% less and more volume (steps of 0.02 in ln V), and the shape and atoms relaxed, the pressure changes by +0.33 and −0.28 GPa, which is a bulk modulus of 15.1 GPa. Each 1% of volume changes a by 0.22%, b by 0.41% and c by 0.38%, and the angles too.", "The r²SCAN gap changes by −17 meV when squeezed and by +16 meV when stretched, so dE/d ln V is 0.81 eV and dE/dP is −53.5 meV per GPa.", "The least direct gap changes by −15 meV when squeezed and by +14 meV when stretched, so its dE/d ln V is 0.74 eV and its dE/dP is −48.8 meV per GPa.", "A slope of under 1 eV in the volume is within the method's error, so even its sign is unsure."]}, "run_times": {"this_property": ["r²SCAN relaxation in a fixed cell, 9 runs (36 atoms, 80 k-points): from 26 s (4 steps) to 63 s (8 steps) on 16 vCPUs (AMD EPYC), summing to 6.3 min.", "r²SCAN single point with band energies, 3 runs (36 atoms, 25 k-points, bands at 30 k-points): 12 to 16 s each on 16 vCPUs (AMD EPYC), summing to 41 s.", "Together these used 1.9 vCPU-hours."]}}